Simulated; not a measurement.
{"formula": "RbVO2(SO4)", "space_group": "P2_12_12_1", "property": "Pockels effect", "method": {"name": "r²SCAN perturbation theory for χ⁽²⁾, the Raman tensors, the Born charges and the vibrations at Γ, in a clamped cell at 0 K and at low optical frequency", "program": "The DFT code, with our own scripts for combining those by Veithen, Gonze and Ghosez's formula", "known_error": "In our tests on ten bulk crystals with gaps over 1.5 eV in r²SCAN, a main entry was typically 16% from the measured one and 0.6 to 1.3 times it, but three or four times off against films of AlN and GaN, and other entries were rougher."}, "notes": ["r is in Voigt's notation, with x, y and z along a, b and c. Symmetry gives the entries that aren't listed, and all change sign in the inverted crystal.", "Each largest value is over all polarisations of the light and directions of the field. The field's sense, which isn't given, is the one that makes r positive, and its parts' signs follow that.", "A field E changes the refractive index n by −n³rE/2.", "The remaining notes are on the crystal's structure and ground state.", "The gap in r²SCAN is typically 20 to 30% too narrow, by our tests."], "values": {"largest_r_pm_per_V": 0.52, "largest_n3r_pm_per_V": 2.95, "largest_n3r_over_the_permittivity_along_the_field_pm_per_V": 0.43, "of_the_largest_r": {"light_polarised": "at θ = 90° from z and φ = 45° from x", "field": "along c", "electrons_part_pm_per_V": -0.24, "ions_part_pm_per_V": 0.76, "clamped_permittivity_along_the_field": 6.94, "vibrations_that_give_most": [{"frequency_cm-1": 914, "part_pm_per_V": 0.2, "kinetic_energy": "88% on O"}, {"frequency_cm-1": 73, "part_pm_per_V": -0.19, "kinetic_energy": "40% on O, 36% on Rb and 21% on V"}, {"frequency_cm-1": 643, "part_pm_per_V": 0.14, "kinetic_energy": "77% on O and 23% on S"}]}, "r_pm_per_V": {"r63": -0.52, "r41": -0.47, "r52": -0.13}, "electrons_parts_pm_per_V": {"r63": 0.24, "r41": 0.28, "r52": 0.23}, "ions_parts_pm_per_V": {"r63": -0.76, "r41": -0.75, "r52": -0.36}, "refractive_indices_for_light_polarised": {"along a": 1.87, "along b": 1.694, "along c": 1.719}}, "structure": {"cell": {"a": 5.52, "b": 8.927, "c": 10.956}, "sites": [["Rb", "4a", -0.0065, 0.1887, 0.3481], ["V", "4a", 0.0391, 0.1517, 0.9433], ["S", "4a", 0.0193, 0.5487, 0.7849], ["O", "4a", 0.047, 0.3891, 0.8029], ["O", "4a", 0.0335, 0.6387, 0.894], ["O", "4a", 0.0401, 0.9996, 0.0181], ["O", "4a", 0.1763, 0.7625, 0.4836], ["O", "4a", 0.2024, 0.6028, 0.6893], ["O", "4a", 0.2107, 0.0823, 0.7872]], "relaxed_in": "r²SCAN", "starting_structure": "a calculated one from the Materials Project"}, "ground_state": {"method": "r²SCAN", "program": "dft", "energy_above_hull_meV_per_atom": 0, "magnetic_order": "none"}, "notes_on_the_results": {"notes": ["The electrons' response keeps r²SCAN's own gap, which is about 2.0 eV on its k-mesh, though a mesh can miss the band edges. The cell is clamped, as above its acoustic resonances, so the part that a piezoelectric strain adds is left out.", "The product n³r is largest for about the same light and field as r.", "The ratio of n³r to the clamped permittivity along the field is largest for about the same light and field as r."]}, "run_times": {"this_property": ["r²SCAN DFPT Raman tensors and χ⁽²⁾ with their ground state (36 atoms, 36 k-points, 112-point k-mesh for the density and further k-points of its own for the field's response): 17 min on 16 vCPUs (Intel Xeon).", "r²SCAN DFPT Γ-point phonons, permittivity and Born charges with their ground state (36 atoms, 45 k-points, further k-points of its own for the field's response): 6.4 min on 16 vCPUs (Intel Xeon).", "Together these used 6.3 vCPU-hours."]}}